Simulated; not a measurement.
{"formula": "Hf6Co16Si7", "space_group": "Fm-3m", "property": "Bader charges", "method": {"name": "r²SCAN, with Bader's analysis of the density", "program": "our DFT code", "known_error": "In our tests on over 100 crystals, our DFT code's and VASP's mean charges of an element differed by 0.01 e in the median, and by about 0.3 e at most, in perchlorates, where our DFT code's match a calculation with all the electrons."}, "notes": ["Sites are numbered by element in the order of the structure's list, and are given only where an element's atoms differ by 0.05 e or more.", "A Bader charge is not an oxidation state: in a salt it's usually smaller, and in an alloy it also counts how the atoms share the space.", "Our own script averages the atoms' charges, and gives any maximum of the density on a bond between two like atoms of a non-metal or metalloid to those atoms.", "Electrons between the atoms, as in an electride, count as an atom's unless the density has a maximum there.", "The values leave out spin–orbit coupling.", "The remaining notes are on the crystal's structure and ground state.", "r²SCAN can give a metal moments that are too large, or that the real one lacks, and can choose the wrong order."], "structure": {"cell": {"a": 11.3}, "sites": [["Hf", "24e", 0.293, 0, 0], ["Co", "32f", 0.1197, 0.1197, 0.1197], ["Co", "32f", 0.3272, 0.3272, 0.3272], ["Si", "4a", 0, 0, 0], ["Si", "24d", 0, 0.25, 0.25]], "relaxed_in": "r²SCAN", "starting_structure": "a calculated one from the Materials Project"}, "values": {"mean_charges_e": {"Hf": 1.52, "Co": -0.53, "Si": -0.09}, "charges_of_unlike_sites_e": {"Co1": -0.4, "Co2": -0.67, "Si1": 0.17, "Si2": -0.13}, "mean_basin_volumes_Å3": {"Hf": 13.8, "Co": 12.0, "Si": 12.2}}, "ground_state": {"method": "r²SCAN", "program": "our DFT code", "energy_above_hull_meV_per_atom": 0, "magnetic_order": "antiferromagnetic"}, "run_times": {"this_property": ["Our DFT code, r²SCAN single point with Bader charges (29 atoms, 7×7×7 k-mesh, spin-polarised): 2.3 min on 16 vCPUs (AMD EPYC)."]}}